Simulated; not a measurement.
{"pair": "Sr–Cs", "atomic_numbers": [38, 55], "series": ["Short-range repulsion between Sr and another atom", "Short-range repulsion between Cs and another atom"], "about": "The energy of two neutral atoms as they're pushed together, over that of the separate atoms in the same method. It sets how an ion scatters and slows in plasma etching, sputtering and implantation. Each value is that of the lowest electronic state found with the nuclei at rest. A real collision can be too fast to stay in that state, and can eject electrons, and in a solid the neighbours change the last few eV.", "method": "All-electron calculations in PySCF, spin-unrestricted, with scalar relativity (spin-free X2C), Gaussian nuclei, density fitting and no spin–orbit coupling. The basis is Dyall's uncontracted all-electron triple-zeta one, to which we added even-tempered diffuse functions, and d and f functions in its gaps. It has no counterpoise correction. Of the functionals, r²SCAN is the main one, and only ωB97M-V has a term for dispersion.", "search": "At each distance r²SCAN searched the spins and the numbers of filled σ, π, δ and φ orbitals, in the like double-zeta basis, with real orbitals and the symmetry C2v. It moved one electron at a time, tried the neighbouring distances' configurations and orbitals, and tried opposite spins on the two atoms. The other methods ranked up to twelve of its configurations within 2 eV of its lowest, in that basis. Its own lowest few and each of theirs were then run in the triple-zeta basis, where each method gives its lowest. They all start from r²SCAN's orbitals, so they can miss a state that it puts higher or lacks, as where Hartree–Fock would part the two spins further, or slide into another of the same symmetry. No solution's stability was tested, so one may be a saddle point, and too high. For each free atom, up to eight within 2 eV were run in every method. A d-block atom was also run from every high-spin filling of its s and d orbitals, and of their hybrids. Under about 100 eV, Hartree–Fock then made a like search of its own for the pair, and gives the lower of its two results. MP2 and CCSD(T) weren't run on that search's states.", "correlated_methods": "CCSD(T) is unrestricted MP2 in the triple-zeta basis, plus the difference between CCSD(T) and MP2 in the double-zeta one, without its highest empty orbitals. For the pair it's the lowest over the configurations that are lowest in r²SCAN, ωB97M-V or MP2. A run with an amplitude over 0.6 has broken down, and isn't counted, for the pair or for an atom. CCSD(T) also needs the same Hartree–Fock determinant in both bases. So under 100 eV it isn't given where a jump in the difference between their MP2 correlation energies suggests otherwise, as at about 0.2% of points. MP2 and CCSD(T) correlate the outer 29 of the 93 electrons, and are given only at distances where a gap still lies between those and the rest. In MP2 tests of four heavy pairs that freeze shallow shells, that raised the repulsion by up to 4% at 20 to 110 eV, and by up to 16% at a few eV.", "formulas": "ZBL, Kr–C and Molière aren't calculations of this pair. They're the general screened Coulomb formulas that simulators of sputtering and implantation use, with the last two on Firsov's screening length, as in SDTrimSP's manual (Mutzke et al., report IPP 2019-02).", "numerical_checks": "A sample of 89 pairs was searched again, about twice as widely. Atoms with open d shells are the hardest to search, and there is one such atom in 39 of those pairs, and two in 14. Of the sample's 1845 distances, the second search was over 0.05 eV lower at 5 (at worst by 0.08 eV, for Mg–La at 2.2 Å, or 4% of its energy of 2.11 eV), and the first at 4 (at worst by 0.12 eV, for Br–Zr at 2 Å, or 7.1% of its energy of -1.67 eV). At 24 test geometries of 12 pairs, a much finer grid, exact integrals on the same density, and dropping fewer nearly dependent functions each moved r²SCAN's repulsion by at most 0.004 eV, and at most 0.7%.", "lab_check": "This sort of pair hasn't been checked against measurements, which we have only for pairs of noble gases. Pairs of noble gases missed our check against 26 curves of 14 pairs, which were fitted to the scattering of fast beams between 1954 and 1974, and mostly come from one review (Leonas, Sov. Phys. Usp. 15, 266 (1973)). At the middles of those curves, from 0.4 to 78 eV, r²SCAN's closest approach is off by a mean 5.4% (the mark was 5%, the signed mean is +3.7% and the worst 13%), CCSD(T)'s by 5.4% and the ZBL formula's by 9.7%. In its changes between pairs, of a mean 0.61 Å, r²SCAN is off by 21% (the mark was a third), with the right sign in 219 of the 222 over 0.1 Å.", "doubts": ["Some of these results are doubtful; see the notes after them."], "free_atoms_in_r²SCAN": {"Sr": {"spin": 0, "highest_filled_level_eV": -3.58}, "Cs": {"spin": 1, "highest_filled_level_eV": -2.32}}, "energies_eV": [{"distance_Å": 0.35, "r²SCAN": 8154.4, "LDA": 8131.2, "PBE0": 8150.6, "ωB97M-V": 8156.4, "Hartree–Fock": 8175.0, "ZBL": 8286.9, "Kr–C": 7759.0, "Molière": 8691.0}, {"distance_Å": 0.4, "r²SCAN": 5586.2, "LDA": 5566.6, "PBE0": 5583.3, "ωB97M-V": 5587.9, "Hartree–Fock": 5605.2, "MP2": 5597.6, "CCSD(T)": 5599.0, "ZBL": 5730.4, "Kr–C": 5337.1, "Molière": 6249.3}, {"distance_Å": 0.45, "r²SCAN": 3991.7, "LDA": 3975.0, "PBE0": 3989.9, "ωB97M-V": 3993.7, "Hartree–Fock": 4010.7, "MP2": 4003.2, "CCSD(T)": 4004.4, "ZBL": 4073.9, "Kr–C": 3768.5, "Molière": 4591.6}, {"distance_Å": 0.5, "r²SCAN": 2963.7, "LDA": 2949.6, "PBE0": 2962.8, "ωB97M-V": 2966.5, "Hartree–Fock": 2982.9, "MP2": 2975.9, "CCSD(T)": 2976.7, "ZBL": 2962.1, "Kr–C": 2719.3, "Molière": 3427.5}, {"distance_Å": 0.6, "r²SCAN": 1728.8, "LDA": 1717.6, "PBE0": 1728.1, "ωB97M-V": 1731.0, "Hartree–Fock": 1745.7, "MP2": 1738.1, "CCSD(T)": 1739.0, "ZBL": 1650.3, "Kr–C": 1491.3, "Molière": 1975.1}, {"distance_Å": 0.7, "r²SCAN": 1025.5, "LDA": 1016.4, "PBE0": 1025.1, "ωB97M-V": 1027.6, "Hartree–Fock": 1040.4, "MP2": 1031.9, "CCSD(T)": 1033.5, "ZBL": 969.0, "Kr–C": 862.4, "Molière": 1174.1}, {"distance_Å": 0.8, "r²SCAN": 626.1, "LDA": 619.3, "PBE0": 626.1, "ωB97M-V": 628.1, "Hartree–Fock": 638.3, "MP2": 631.1, "CCSD(T)": 632.6, "ZBL": 591.7, "Kr–C": 518.4, "Molière": 713.2}, {"distance_Å": 0.9, "r²SCAN": 405.1, "LDA": 399.8, "PBE0": 405.3, "ωB97M-V": 407.1, "Hartree–Fock": 415.6, "MP2": 409.2, "CCSD(T)": 410.6, "ZBL": 372.6, "Kr–C": 320.5, "Molière": 440.2}, {"distance_Å": 1.0, "r²SCAN": 275.2, "LDA": 270.7, "PBE0": 275.4, "ωB97M-V": 277.0, "Hartree–Fock": 284.6, "MP2": 278.6, "CCSD(T)": 279.8, "ZBL": 240.7, "Kr–C": 202.4, "Molière": 275.2}, {"distance_Å": 1.1, "r²SCAN": 192.6, "LDA": 188.6, "PBE0": 192.7, "ωB97M-V": 194.1, "Hartree–Fock": 201.1, "MP2": 195.3, "CCSD(T)": 196.4, "ZBL": 159.0, "Kr–C": 129.8, "Molière": 173.7}, {"distance_Å": 1.2, "r²SCAN": 137.1, "LDA": 133.5, "PBE0": 137.1, "ωB97M-V": 138.4, "Hartree–Fock": 144.4, "MP2": 139.2, "CCSD(T)": 140.3, "ZBL": 107.2, "Kr–C": 84.29, "Molière": 110.6}, {"distance_Å": 1.3, "r²SCAN": 98.25, "LDA": 95.31, "PBE0": 98.42, "ωB97M-V": 99.67, "Hartree–Fock": 104.7, "MP2": 100.0, "CCSD(T)": 101.0, "ZBL": 73.53, "Kr–C": 55.25, "Molière": 70.92}, {"distance_Å": 1.4, "r²SCAN": 70.94, "LDA": 68.62, "PBE0": 71.13, "ωB97M-V": 72.38, "Hartree–Fock": 76.95, "MP2": 72.7, "CCSD(T)": 73.45, "ZBL": 51.29, "Kr–C": 36.49, "Molière": 45.74}, {"distance_Å": 1.5, "r²SCAN": 51.68, "LDA": 49.67, "PBE0": 51.92, "ωB97M-V": 52.91, "Hartree–Fock": 56.98, "MP2": 53.02, "CCSD(T)": 53.7, "ZBL": 36.32, "Kr–C": 24.25, "Molière": 29.65}, {"distance_Å": 1.6, "r²SCAN": 37.7, "LDA": 35.87, "PBE0": 37.8, "ωB97M-V": 38.63, "Hartree–Fock": 42.43, "MP2": 38.74, "CCSD(T)": 39.33, "ZBL": 26.07, "Kr–C": 16.2, "Molière": 19.31}, {"distance_Å": 1.8, "r²SCAN": 20.47, "LDA": 19.17, "PBE0": 20.61, "ωB97M-V": 21.25, "Hartree–Fock": 24.08, "MP2": 21.35, "CCSD(T)": 21.76, "ZBL": 13.93, "Kr–C": 7.316, "Molière": 8.278}, {"distance_Å": 2.0, "r²SCAN": 11.46, "LDA": 10.41, "PBE0": 11.54, "ωB97M-V": 12.03, "Hartree–Fock": 14.11, "MP2": 12.37, "CCSD(T)": 12.59, "ZBL": 7.734, "Kr–C": 3.349, "Molière": 3.594}, {"distance_Å": 2.2, "r²SCAN": 6.538, "LDA": 5.804, "PBE0": 6.653, "ωB97M-V": 7.02, "Hartree–Fock": 8.642, "MP2": 7.316, "CCSD(T)": 7.424, "ZBL": 4.428, "Kr–C": 1.549, "Molière": 1.576}, {"distance_Å": 2.4, "r²SCAN": 3.848, "LDA": 3.378, "PBE0": 4.004, "ωB97M-V": 4.265, "Hartree–Fock": 5.543, "MP2": 4.644, "CCSD(T)": 4.648, "ZBL": 2.594, "Kr–C": 0.722, "Molière": 0.697}, {"distance_Å": 2.6, "r²SCAN": 2.36, "LDA": 2.084, "PBE0": 2.544, "ωB97M-V": 2.758, "Hartree–Fock": 3.648, "MP2": 3.208, "CCSD(T)": 3.066, "ZBL": 1.547, "Kr–C": 0.339, "Molière": 0.31}, {"distance_Å": 2.8, "r²SCAN": 1.508, "LDA": 1.362, "PBE0": 1.702, "ωB97M-V": 1.908, "Hartree–Fock": 2.526, "MP2": 2.299, "CCSD(T)": 2.145, "ZBL": 0.934, "Kr–C": 0.16, "Molière": 0.139}, {"distance_Å": 3.0, "r²SCAN": 0.987, "LDA": 0.923, "PBE0": 1.174, "ωB97M-V": 1.397, "Hartree–Fock": 1.82, "MP2": 1.65, "CCSD(T)": 1.569, "ZBL": 0.57, "Kr–C": 0.076, "Molière": 0.063}, {"distance_Å": 3.25, "r²SCAN": 0.581, "LDA": 0.586, "PBE0": 0.751, "ωB97M-V": 0.999, "Hartree–Fock": 1.25, "MP2": 1.055, "CCSD(T)": 1.042, "ZBL": 0.311, "Kr–C": 0.03, "Molière": 0.023}, {"distance_Å": 3.5, "r²SCAN": 0.341, "LDA": 0.32, "PBE0": 0.496, "ωB97M-V": 0.577, "Hartree–Fock": 0.879, "MP2": 0.633, "CCSD(T)": 0.612, "ZBL": 0.171, "Kr–C": 0.012, "Molière": 0.009}, {"distance_Å": 3.75, "r²SCAN": 0.216, "LDA": 0.049, "PBE0": 0.236, "ωB97M-V": 0.271, "Hartree–Fock": 0.643, "MP2": 0.353, "CCSD(T)": 0.313, "ZBL": 0.095, "Kr–C": 0.005, "Molière": 0.003}, {"distance_Å": 4.0, "r²SCAN": 0.011, "LDA": -0.116, "PBE0": 0.028, "ωB97M-V": 0.076, "Hartree–Fock": 0.394, "MP2": 0.181, "CCSD(T)": 0.119, "ZBL": 0.053, "Kr–C": 0.002, "Molière": 0.001}, {"distance_Å": 4.4, "r²SCAN": -0.172, "LDA": -0.231, "PBE0": -0.139, "ωB97M-V": -0.073, "Hartree–Fock": 0.151, "MP2": 0.052, "CCSD(T)": -0.037, "ZBL": 0.021, "Kr–C": 0.0, "Molière": 0.0}], "closest_approach": {"about": "The turning point of a head-on collision with that energy in the centre-of-mass frame, by interpolating each method's energies.", "values": [{"energy_eV": 1, "distance_Å": {"r²SCAN": 2.994, "LDA": 2.957, "PBE0": 3.088, "ωB97M-V": 3.249, "Hartree–Fock": 3.406, "MP2": 3.278, "CCSD(T)": 3.272, "ZBL": 2.773, "Kr–C": 2.315, "Molière": 2.311}, "formulas'_errors_in_%_of_r²SCAN's_distance": {"ZBL": -7.4, "Kr–C": -22.7, "Molière": -22.8}, "of_the_methods_but_Hartree–Fock": {"spread_in_%_of_r²SCAN's_distance": 10.7, "against_ZBL": "all stop the atoms farther apart"}}, {"energy_eV": 3, "distance_Å": {"r²SCAN": 2.5, "LDA": 2.447, "PBE0": 2.525, "ωB97M-V": 2.559, "Hartree–Fock": 2.703, "MP2": 2.639, "CCSD(T)": 2.611, "ZBL": 2.345, "Kr–C": 2.028, "Molière": 2.044}, "formulas'_errors_in_%_of_r²SCAN's_distance": {"ZBL": -6.2, "Kr–C": -18.9, "Molière": -18.2}, "of_the_methods_but_Hartree–Fock": {"spread_in_%_of_r²SCAN's_distance": 7.7, "against_ZBL": "all stop the atoms farther apart"}}, {"energy_eV": 10, "distance_Å": {"r²SCAN": 2.048, "LDA": 2.014, "PBE0": 2.051, "ωB97M-V": 2.067, "Hartree–Fock": 2.138, "MP2": 2.079, "CCSD(T)": 2.086, "ZBL": 1.911, "Kr–C": 1.721, "Molière": 1.755}, "formulas'_errors_in_%_of_r²SCAN's_distance": {"ZBL": -6.7, "Kr–C": -16.0, "Molière": -14.3}, "of_the_methods_but_Hartree–Fock": {"spread_in_%_of_r²SCAN's_distance": 3.5, "against_ZBL": "all stop the atoms farther apart"}}, {"energy_eV": 30, "distance_Å": {"r²SCAN": 1.674, "LDA": 1.656, "PBE0": 1.675, "ωB97M-V": 1.683, "Hartree–Fock": 1.721, "MP2": 1.684, "CCSD(T)": 1.69, "ZBL": 1.557, "Kr–C": 1.448, "Molière": 1.497}, "formulas'_errors_in_%_of_r²SCAN's_distance": {"ZBL": -7.0, "Kr–C": -13.5, "Molière": -10.5}, "of_the_methods_but_Hartree–Fock": {"spread_in_%_of_r²SCAN's_distance": 2.0, "against_ZBL": "all stop the atoms farther apart"}}, {"energy_eV": 100, "distance_Å": {"r²SCAN": 1.295, "LDA": 1.286, "PBE0": 1.295, "ωB97M-V": 1.299, "Hartree–Fock": 1.315, "MP2": 1.3, "CCSD(T)": 1.303, "ZBL": 1.218, "Kr–C": 1.16, "Molière": 1.223}, "formulas'_errors_in_%_of_r²SCAN's_distance": {"ZBL": -5.9, "Kr–C": -10.4, "Molière": -5.6}, "of_the_methods_but_Hartree–Fock": {"spread_in_%_of_r²SCAN's_distance": 1.3, "against_ZBL": "all stop the atoms farther apart"}}, {"energy_eV": 300, "distance_Å": {"r²SCAN": 0.977, "LDA": 0.973, "PBE0": 0.977, "ωB97M-V": 0.979, "Hartree–Fock": 0.985, "MP2": 0.98, "CCSD(T)": 0.981, "ZBL": 0.949, "Kr–C": 0.914, "Molière": 0.981}, "formulas'_errors_in_%_of_r²SCAN's_distance": {"ZBL": -2.9, "Kr–C": -6.4, "Molière": 0.5}, "of_the_methods_but_Hartree–Fock": {"spread_in_%_of_r²SCAN's_distance": 0.9, "against_ZBL": "all stop the atoms farther apart"}}, {"energy_eV": 1000, "distance_Å": {"r²SCAN": 0.705, "LDA": 0.703, "PBE0": 0.705, "ωB97M-V": 0.705, "Hartree–Fock": 0.708, "MP2": 0.706, "CCSD(T)": 0.707, "ZBL": 0.694, "Kr–C": 0.672, "Molière": 0.732}, "formulas'_errors_in_%_of_r²SCAN's_distance": {"ZBL": -1.6, "Kr–C": -4.7, "Molière": 3.8}, "of_the_methods_but_Hartree–Fock": {"spread_in_%_of_r²SCAN's_distance": 0.5, "against_ZBL": "all stop the atoms farther apart"}}, {"energy_eV": 3000, "distance_Å": {"r²SCAN": 0.4979, "LDA": 0.4971, "PBE0": 0.4978, "ωB97M-V": 0.498, "Hartree–Fock": 0.499, "MP2": 0.4986, "CCSD(T)": 0.4986, "ZBL": 0.4979, "Kr–C": 0.4846, "Molière": 0.524}, "formulas'_errors_in_%_of_r²SCAN's_distance": {"ZBL": 0.0, "Kr–C": -2.7, "Molière": 5.1}, "of_the_methods_but_Hartree–Fock": {"spread_in_%_of_r²SCAN's_distance": 0.3, "against_ZBL": "they disagree on the sign"}}]}, "momentum_transfer_cross_section": {"about": "The classical scattering integral of 1 − cos θ over the impact area, at that energy in the centre-of-mass frame, by our own quadrature. A calculated curve counts only where it's positive, so the pair's attraction is left out. The nuclear stopping is the energy that the moving atom loses to one at rest, integrated over the impact area, and so is that area times half its loss in a head-on collision. It's for the elements' mean masses, and leaves out electronic stopping.", "values": [{"energy_eV": 100, "area_Å²": {"r²SCAN": 6.18, "LDA": 6.09, "PBE0": 6.18, "ωB97M-V": 6.23, "Hartree–Fock": 6.41, "MP2": 6.23, "CCSD(T)": 6.26, "ZBL": 5.39, "Kr–C": 4.84, "Molière": 5.3}, "formulas'_errors_in_%_of_r²SCAN's_area": {"ZBL": -12.7, "Kr–C": -21.7, "Molière": -14.2}, "nuclear_stopping": {"Sr on Cs": {"energy_in_the_laboratory_eV": 166, "eV_Å²": {"r²SCAN": 491.0, "ZBL": 429.0}}, "Cs on Sr": {"energy_in_the_laboratory_eV": 252, "eV_Å²": {"r²SCAN": 745.0, "ZBL": 650.0}}}}, {"energy_eV": 300, "area_Å²": {"r²SCAN": 3.66, "LDA": 3.62, "PBE0": 3.66, "ωB97M-V": 3.67, "Hartree–Fock": 3.74, "MP2": 3.68, "CCSD(T)": 3.69, "ZBL": 3.34, "Kr–C": 3.09, "Molière": 3.51}, "formulas'_errors_in_%_of_r²SCAN's_area": {"ZBL": -8.6, "Kr–C": -15.5, "Molière": -4.0}, "nuclear_stopping": {"Sr on Cs": {"energy_in_the_laboratory_eV": 498, "eV_Å²": {"r²SCAN": 872.0, "ZBL": 797.0}}, "Cs on Sr": {"energy_in_the_laboratory_eV": 755, "eV_Å²": {"r²SCAN": 1320.0, "ZBL": 1210.0}}}}, {"energy_eV": 1000, "area_Å²": {"r²SCAN": 1.91, "LDA": 1.9, "PBE0": 1.91, "ωB97M-V": 1.91, "Hartree–Fock": 1.93, "MP2": 1.92, "CCSD(T)": 1.92, "ZBL": 1.85, "Kr–C": 1.73, "Molière": 2.04}, "formulas'_errors_in_%_of_r²SCAN's_area": {"ZBL": -3.3, "Kr–C": -9.3, "Molière": 6.7}, "nuclear_stopping": {"Sr on Cs": {"energy_in_the_laboratory_eV": 1659, "eV_Å²": {"r²SCAN": 1520.0, "ZBL": 1470.0}}, "Cs on Sr": {"energy_in_the_laboratory_eV": 2517, "eV_Å²": {"r²SCAN": 2300.0, "ZBL": 2230.0}}}}, {"energy_eV": 3000, "area_Å²": {"r²SCAN": 1.01, "LDA": 1.01, "PBE0": 1.01, "ωB97M-V": 1.01, "Hartree–Fock": 1.02, "MP2": 1.01, "CCSD(T)": 1.01, "ZBL": 0.991, "Kr–C": 0.936, "Molière": 1.11}, "formulas'_errors_in_%_of_r²SCAN's_area": {"ZBL": -1.9, "Kr–C": -7.3, "Molière": 9.7}, "nuclear_stopping": {"Sr on Cs": {"energy_in_the_laboratory_eV": 4978, "eV_Å²": {"r²SCAN": 2410.0, "ZBL": 2360.0}}, "Cs on Sr": {"energy_in_the_laboratory_eV": 7551, "eV_Å²": {"r²SCAN": 3650.0, "ZBL": 3580.0}}}}]}, "electronic_states": {"about": "In r²SCAN. The screening is the energy as a share of the bare nuclei's repulsion. The spin is the excess of electrons with one spin over those with the other, or 2S. Where S² is well over S(S + 1), the determinant mixes several spin states, and its spin needn't be the true ground state's. Other methods' spins are given where their lowest configuration's differs. A dipole is positive if the second atom's end is. The next configuration's energy is over the lowest's, and is given only where one that was run lies within 1 eV. It has to differ in its numbers of σ, π, δ or φ electrons, or of doubly filled orbitals.", "values": [{"distance_Å": 0.35, "screening": 0.0948, "electrons": "35 σ, 38 π, 16 δ, 4 φ", "spin": 3, "S²": 3.76, "highest_filled_level_eV": -4.38, "dipole_D": -1.84, "next_configuration_eV": 0.87, "starts_tried": 12}, {"distance_Å": 0.4, "screening": 0.0742, "electrons": "36 σ, 37 π, 16 δ, 4 φ", "spin": 1, "S²": 0.76, "highest_filled_level_eV": -3.8, "dipole_D": 0.17, "next_configuration_eV": 0.22, "starts_tried": 15}, {"distance_Å": 0.45, "screening": 0.0597, "electrons": "36 σ, 37 π, 16 δ, 4 φ", "spin": 1, "S²": 0.76, "highest_filled_level_eV": -3.49, "dipole_D": -1.39, "starts_tried": 16}, {"distance_Å": 0.5, "screening": 0.0492, "electrons": "36 σ, 38 π, 15 δ, 4 φ", "spin": 3, "S²": 3.76, "highest_filled_level_eV": -4.62, "dipole_D": -2.2, "next_configuration_eV": 0.63, "starts_tried": 27}, {"distance_Å": 0.6, "screening": 0.0345, "electrons": "36 σ, 40 π, 17 δ", "spin": 1, "S²": 0.94, "highest_filled_level_eV": -3.63, "dipole_D": -2.04, "next_configuration_eV": 0.92, "starts_tried": 17}, {"distance_Å": 0.7, "screening": 0.0239, "electrons": "37 σ, 40 π, 16 δ", "spin": 1, "S²": 0.76, "highest_filled_level_eV": -2.84, "dipole_D": 0.68, "next_configuration_eV": 0.95, "starts_tried": 10}, {"distance_Å": 0.8, "screening": 0.0166, "electrons": "37 σ, 40 π, 16 δ", "spin": 1, "S²": 0.76, "highest_filled_level_eV": -2.76, "dipole_D": 0.64, "starts_tried": 8}, {"distance_Å": 0.9, "screening": 0.0121, "electrons": "37 σ, 40 π, 16 δ", "spin": 1, "S²": 0.76, "highest_filled_level_eV": -2.69, "dipole_D": 1.22, "starts_tried": 8}, {"distance_Å": 1.0, "screening": 0.00914, "electrons": "37 σ, 40 π, 16 δ", "spin": 1, "S²": 0.76, "highest_filled_level_eV": -2.71, "dipole_D": 1.9, "next_configuration_eV": 0.81, "starts_tried": 14}, {"distance_Å": 1.1, "screening": 0.00704, "electrons": "37 σ, 40 π, 16 δ", "spin": 1, "S²": 0.76, "highest_filled_level_eV": -2.86, "dipole_D": 1.93, "next_configuration_eV": 0.62, "starts_tried": 16}, {"distance_Å": 1.2, "screening": 0.00546, "electrons": "37 σ, 40 π, 16 δ", "spin": 1, "S²": 0.76, "highest_filled_level_eV": -2.63, "dipole_D": 1.1, "spin_in_other_methods": {"Hartree–Fock": 5}, "next_configuration_eV": 0.06, "starts_tried": 21}, {"distance_Å": 1.3, "screening": 0.00424, "electrons": "38 σ, 40 π, 15 δ", "spin": 1, "S²": 0.82, "highest_filled_level_eV": -2.85, "dipole_D": 0.5, "spin_in_other_methods": {"Hartree–Fock": 5}, "next_configuration_eV": 0.17, "starts_tried": 21}, {"distance_Å": 1.4, "screening": 0.0033, "electrons": "39 σ, 40 π, 14 δ", "spin": 3, "S²": 3.76, "highest_filled_level_eV": -3.3, "dipole_D": -0.39, "next_configuration_eV": 0.74, "starts_tried": 23}, {"distance_Å": 1.5, "screening": 0.00258, "electrons": "39 σ, 40 π, 14 δ", "spin": 3, "S²": 3.76, "highest_filled_level_eV": -2.72, "dipole_D": -0.96, "spin_in_other_methods": {"LDA": 1, "ωB97M-V": 1, "MP2": 1, "CCSD(T)": 1}, "next_configuration_eV": 0.19, "starts_tried": 23}, {"distance_Å": 1.6, "screening": 0.002, "electrons": "40 σ, 40 π, 13 δ", "spin": 1, "S²": 0.76, "highest_filled_level_eV": -2.6, "dipole_D": -0.56, "next_configuration_eV": 0.31, "starts_tried": 21}, {"distance_Å": 1.8, "screening": 0.00122, "electrons": "40 σ, 40 π, 13 δ", "spin": 1, "S²": 0.76, "highest_filled_level_eV": -2.03, "dipole_D": 0.01, "next_configuration_eV": 0.18, "starts_tried": 18}, {"distance_Å": 2.0, "screening": 0.000762, "electrons": "40 σ, 41 π, 12 δ", "spin": 1, "S²": 0.88, "highest_filled_level_eV": -2.1, "dipole_D": 1.05, "next_configuration_eV": 0.04, "starts_tried": 20}, {"distance_Å": 2.2, "screening": 0.000478, "electrons": "40 σ, 41 π, 12 δ", "spin": 1, "S²": 0.85, "highest_filled_level_eV": -1.99, "dipole_D": 1.43, "next_configuration_eV": 0.27, "starts_tried": 19}, {"distance_Å": 2.4, "screening": 0.000307, "electrons": "40 σ, 41 π, 12 δ", "spin": 1, "S²": 0.86, "highest_filled_level_eV": -2.09, "dipole_D": 2.55, "next_configuration_eV": 0.43, "starts_tried": 18}, {"distance_Å": 2.6, "screening": 0.000204, "electrons": "40 σ, 41 π, 12 δ", "spin": 1, "S²": 0.88, "highest_filled_level_eV": -2.24, "dipole_D": 3.92, "next_configuration_eV": 0.48, "starts_tried": 18}, {"distance_Å": 2.8, "screening": 0.00014, "electrons": "40 σ, 41 π, 12 δ", "spin": 1, "S²": 0.9, "highest_filled_level_eV": -2.27, "dipole_D": 4.85, "next_configuration_eV": 0.49, "starts_tried": 18}, {"distance_Å": 3.0, "screening": 9.84e-05, "electrons": "40 σ, 41 π, 12 δ", "spin": 1, "S²": 0.91, "highest_filled_level_eV": -2.22, "dipole_D": 5.37, "next_configuration_eV": 0.47, "starts_tried": 18}, {"distance_Å": 3.25, "screening": 6.27e-05, "electrons": "40 σ, 41 π, 12 δ", "spin": 1, "S²": 0.92, "highest_filled_level_eV": -2.08, "dipole_D": 5.75, "next_configuration_eV": 0.38, "starts_tried": 18}, {"distance_Å": 3.5, "screening": 3.97e-05, "electrons": "40 σ, 41 π, 12 δ", "spin": 1, "S²": 0.93, "highest_filled_level_eV": -1.95, "dipole_D": 6.06, "next_configuration_eV": 0.22, "starts_tried": 18}, {"distance_Å": 3.75, "screening": 2.69e-05, "electrons": "40 σ, 41 π, 12 δ", "spin": 1, "S²": 0.94, "highest_filled_level_eV": -1.83, "dipole_D": 6.41, "next_configuration_eV": 0.02, "starts_tried": 19}, {"distance_Å": 4.0, "screening": 1.48e-06, "electrons": "41 σ, 40 π, 12 δ", "spin": 1, "S²": 0.8, "highest_filled_level_eV": -2.28, "dipole_D": 2.76, "next_configuration_eV": 0.16, "starts_tried": 18}, {"distance_Å": 4.4, "screening": -2.52e-05, "electrons": "41 σ, 40 π, 12 δ", "spin": 1, "S²": 0.79, "highest_filled_level_eV": -2.31, "dipole_D": 3.29, "next_configuration_eV": 0.39, "starts_tried": 14}]}, "convergence_with_the_basis": [{"distance_Å": 0.5, "r²SCAN_eV": {"double_zeta": 3004.1, "triple_zeta": 2963.7, "quadruple_zeta": 2952.3}, "triple_over_quadruple_in_%": 0.4}, {"distance_Å": 1.0, "r²SCAN_eV": {"double_zeta": 279.0, "triple_zeta": 275.2, "quadruple_zeta": 273.7}, "triple_over_quadruple_in_%": 0.5}, {"distance_Å": 1.6, "r²SCAN_eV": {"double_zeta": 38.18, "triple_zeta": 37.7, "quadruple_zeta": 37.47}, "triple_over_quadruple_in_%": 0.6}, {"distance_Å": 2.6, "r²SCAN_eV": {"double_zeta": 2.518, "triple_zeta": 2.36, "quadruple_zeta": 2.318}, "triple_over_quadruple_in_%": 1.8}], "against_VASP": {"about": "How close VASP's PAW files can come. These are other runs than those above: r²SCAN without spin and with Fermi smearing of 0.3 eV, for the pair and its atoms, so that both codes treat spin and occupations alike. The values are free energies. VASP had its PBE-made files, a cubic box of 11 Å and the stated cutoff. Its error is against PySCF with all electrons, and includes those of its frozen cores, its overlapping spheres, its cutoff and its box, and that of PySCF's basis. The box's reached 3.5% in tests with Cs, at 3 eV. VASP's error is given as a percentage only where the all-electron repulsion is over 3 eV. A null is a run that didn't converge or finish, as VASP's may not where its spheres overlap far.", "values": [{"distance_Å": 1.0, "all_electrons_eV": 275.2, "VASP_eV": {"Sr_sv and Cs_sv at 400 eV": 210.6, "Sr_sv_GW and Cs_sv_GW at 900 eV": 267.3}, "error_in_%": {"Sr_sv and Cs_sv at 400 eV": -23.5, "Sr_sv_GW and Cs_sv_GW at 900 eV": -2.9}}, {"distance_Å": 1.1, "all_electrons_eV": 192.6, "VASP_eV": {"Sr_sv and Cs_sv at 400 eV": 181.0, "Sr_sv_GW and Cs_sv_GW at 900 eV": 193.9}, "error_in_%": {"Sr_sv and Cs_sv at 400 eV": -6.0, "Sr_sv_GW and Cs_sv_GW at 900 eV": 0.7}}, {"distance_Å": 1.2, "all_electrons_eV": 136.8, "VASP_eV": {"Sr_sv and Cs_sv at 400 eV": 133.9, "Sr_sv_GW and Cs_sv_GW at 900 eV": 141.4}, "error_in_%": {"Sr_sv and Cs_sv at 400 eV": -2.1, "Sr_sv_GW and Cs_sv_GW at 900 eV": 3.4}}, {"distance_Å": 1.3, "all_electrons_eV": 98.2, "VASP_eV": {"Sr_sv and Cs_sv at 400 eV": 99.53, "Sr_sv_GW and Cs_sv_GW at 900 eV": 104.0}, "error_in_%": {"Sr_sv and Cs_sv at 400 eV": 1.4, "Sr_sv_GW and Cs_sv_GW at 900 eV": 5.9}}, {"distance_Å": 1.4, "all_electrons_eV": 71.35, "VASP_eV": {"Sr_sv and Cs_sv at 400 eV": 73.94, "Sr_sv_GW and Cs_sv_GW at 900 eV": 76.5}, "error_in_%": {"Sr_sv and Cs_sv at 400 eV": 3.6, "Sr_sv_GW and Cs_sv_GW at 900 eV": 7.2}}, {"distance_Å": 1.5, "all_electrons_eV": 51.78, "VASP_eV": {"Sr_sv and Cs_sv at 400 eV": 54.51, "Sr_sv_GW and Cs_sv_GW at 900 eV": 55.43}, "error_in_%": {"Sr_sv and Cs_sv at 400 eV": 5.3, "Sr_sv_GW and Cs_sv_GW at 900 eV": 7.1}}, {"distance_Å": 1.6, "all_electrons_eV": 37.62, "VASP_eV": {"Sr_sv and Cs_sv at 400 eV": 40.02, "Sr_sv_GW and Cs_sv_GW at 900 eV": 39.81}, "error_in_%": {"Sr_sv and Cs_sv at 400 eV": 6.4, "Sr_sv_GW and Cs_sv_GW at 900 eV": 5.8}}, {"distance_Å": 1.8, "all_electrons_eV": 20.26, "VASP_eV": {"Sr_sv and Cs_sv at 400 eV": 21.55, "Sr_sv_GW and Cs_sv_GW at 900 eV": 20.76}, "error_in_%": {"Sr_sv and Cs_sv at 400 eV": 6.4, "Sr_sv_GW and Cs_sv_GW at 900 eV": 2.5}}, {"distance_Å": 2.0, "all_electrons_eV": 11.16, "VASP_eV": {"Sr_sv and Cs_sv at 400 eV": 11.74, "Sr_sv_GW and Cs_sv_GW at 900 eV": 11.29}, "error_in_%": {"Sr_sv and Cs_sv at 400 eV": 5.2, "Sr_sv_GW and Cs_sv_GW at 900 eV": 1.1}}, {"distance_Å": 2.2, "all_electrons_eV": 6.294, "VASP_eV": {"Sr_sv and Cs_sv at 400 eV": 6.562, "Sr_sv_GW and Cs_sv_GW at 900 eV": 6.38}, "error_in_%": {"Sr_sv and Cs_sv at 400 eV": 4.3, "Sr_sv_GW and Cs_sv_GW at 900 eV": 1.4}}, {"distance_Å": 2.4, "all_electrons_eV": 3.663, "VASP_eV": {"Sr_sv and Cs_sv at 400 eV": 3.805, "Sr_sv_GW and Cs_sv_GW at 900 eV": 3.729}, "error_in_%": {"Sr_sv and Cs_sv at 400 eV": 3.9, "Sr_sv_GW and Cs_sv_GW at 900 eV": 1.8}}]}, "notes_on_the_results": {"doubts": ["At 0.6 Å a coupled-cluster amplitude is over 0.25, so one determinant describes the pair poorly, and MP2 and CCSD(T) are less sure there."]}, "run_times": ["a free atom's levels in PySCF, in r²SCAN and then Hartree–Fock, to choose its frozen core, 2 runs (1 atoms): 3 to 6 s each on 16 vCPUs (AMD EPYC).", "all-electron runs of a free atom in PySCF: a search of its configurations in r²SCAN, and then LDA, PBE0, ωB97M-V, Hartree–Fock, MP2 and CCSD(T), 2 runs (1 atoms): 34 to 116 s each on 16 vCPUs (AMD EPYC).", "all-electron runs of the pair at each distance in PySCF: a search of its configurations in r²SCAN, and then LDA, PBE0, ωB97M-V, Hartree–Fock, MP2 and CCSD(T) (2 atoms): 10,893 s on 32 vCPUs (AMD EPYC).", "a search of the pair's configurations, in all-electron Hartree–Fock in PySCF (2 atoms): 7,057 s on 16 vCPUs (Intel Xeon).", "all-electron r²SCAN single points without spin in PySCF, of the pair and its atoms (2 atoms): 182 s on 16 vCPUs (AMD EPYC)."]}